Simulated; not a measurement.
{"formula": "Cs2InTiBr6", "space_group": "C2/m", "property": "magnetic ground state among collinear orders", "method": {"name": "r²SCAN+U+rVV10 (U = 1.4 eV on Ti)", "program": "dft", "known_error": "On oxides and halides with a U in our tests, it told rightly whether a magnet has a net moment or is an antiferromagnet in 158 of 184, missed measured ordered moments by 0.3 μB on average, and gave an order to 10 of 11 that really have none. Its competing phases and elements may have used any of our builds. Put on one zero, their energies agreed within 0.13 meV per atom in nine of ten, but about one magnetic run in fifty ended in another state."}, "notes": ["The moments are spins alone, and a site's is that within a sphere whose radius is about 0.4 of its atom's shortest bond.", "A label such as Ti1 counts that element's sites, in the structure's order.", "In our tests on five chlorides and bromides, the gap in r²SCAN with a U was up to 1.5 eV too narrow.", "A U can give moments to a compound with one d electron that really has none, as it does the metal SrVO₃, and VO₂, whose ions really pair.", "With a U, an order of the d orbitals can distort a crystal far more than it really does."], "caution": "Some of these results are doubtful; see the notes after them.", "structure": {"cell": {"a": 13.382, "b": 7.607, "c": 15.568, "beta": 107.73}, "sites": [["Cs", "4i", 0.1312, 0, 0.3949], ["Cs", "4i", 0.2997, 0, 0.9056], ["In", "4i", 0.4165, 0, 0.2437], ["Ti", "2a", 0, 0, 0], ["Ti", "2d", 0, 0.5, 0.5], ["Br", "4i", 0.1958, 0, 0.1], ["Br", "4i", 0.3716, 0, 0.599], ["Br", "8j", 0.04, 0.2373, 0.8959], ["Br", "8j", 0.1149, 0.2582, 0.6021]], "relaxed_in": "r²SCAN+U+rVV10 (U = 1.4 eV on Ti)", "starting_structure": "a calculated one from the Alexandria database"}, "values": {"magnetic_order": "ferrimagnetic", "kind_of_order_is_decided_in_this_method": false, "net_moment_μB_per_formula_unit": 0.0, "site_moments_μB": {"Ti1": 0.89, "Ti2": -0.9}, "list_of_orders": [{"order": "spins opposed in all of the Ti1–Ti1 pairs at 7.61 Å, half at 7.70 Å and all of the Ti1–Ti2 pairs at 8.58 Å", "energy_meV_per_magnetic_atom": -0.3}, {"order": "the ground state's order (spins opposed in none of the Ti1–Ti1 pairs at 7.61 Å, none at 7.70 Å and all of the Ti1–Ti2 pairs at 8.58 Å)", "energy_meV_per_magnetic_atom": -0.3}, {"order": "spins opposed in all of the Ti1–Ti1 pairs at 7.61 Å, half at 7.70 Å and half of the Ti1–Ti2 pairs at 8.58 Å", "energy_meV_per_magnetic_atom": -0.2}, {"order": "parallel spins", "energy_meV_per_magnetic_atom": 0}]}, "ground_state": {"method": "r²SCAN+U+rVV10", "program": "dft", "energy_above_hull_meV_per_atom": 51}, "notes_on_the_results": {"notes": ["By their coarse meshes of k-points, the list's energies can be several meV off.", "The crystal's relaxation began in space group R-3m with 20 atoms in the primitive cell, and didn't keep that symmetry.", "The magnetic order is undecided, since the lowest states are too close to rank with confidence. One of them has a net moment of 1.0 μB per formula unit, and the values are for another. Its opposed Ti moments are equal, as in an antiferromagnet, and it counts as ferrimagnetic only because no symmetry relates their sites. Spins are parallel out to 7.70 Å, and opposed in all of the Ti1–Ti2 pairs at 8.58 Å and in all at 8.66 Å. The spins lie 7.6 Å or more apart and hardly couple, so they would be paramagnetic at all but the lowest temperatures.", "This is the lowest state found from ten collinear starts. The list's distances and energies, per Ti, are from rougher runs with fewer k-points, on the structure relaxed from parallel spins. With the full k-points, and relaxed only where that promised a gain, this state lies 0.3 meV per Ti below parallel spins. Relaxing this order promised next to no gain, so its structure is the one to which the parallel start relaxed. In the rougher runs, an opposed order at −0.2 meV per Ti has a gap in r²SCAN+U+rVV10 that is 0.08 eV wider than parallel spins'. The list leaves out further states, from −0.2 up.", "The electrons with a U may settle in several states, and this is the lowest that a search found in this cell. The orbitals with a U have less symmetry than the starting structure, and the atoms were free to follow. A run that starts from free atoms' orbitals, with high parallel spins, ends instead in a metal. That lies 42 meV per atom above the lowest state that a search of the orbitals finds, with both on a starting guess that a learned potential had relaxed and DFT hadn't."]}}